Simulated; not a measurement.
{"formula": "CaAg2ZnIn", "space_group": "Imm2", "property": "orbital make-up of the electronic states", "method": {"name": "r²SCAN, with Löwdin's projections of the states", "program": "our DFT code", "known_error": "In our tests on 61 crystals, our DFT code and VASP agreed within 0.05 eV on a centre and 1 point on a share nine times in ten, but another choice of orbitals often changes a share by 10 to 60% of itself, and typically moves a centre by 0.1 eV, or by 0.3 for an early metal's d and 0.7 for a metal's p."}, "notes": ["Our DFT code projects the states on free atoms' orbitals, made orthogonal by Löwdin's method, and our own script averages over energy, so counts and shares are approximate.", "A shell's centre is the mean energy of the middle 80% of its filled states, over all its element's atoms, and its marks are the means around their 10% and 90% points. Its count includes its share of the bonds, so a formally empty shell has one too.", "In our tests against measurement (in arXiv:1505.05245 and arXiv:2007.11150), r²SCAN put the d states of Zn and Cd 1.6 to 3.2 eV too high.", "Energies are from the Fermi level, and states are counted down to −12 eV, or −17 for Zn 3d, In 5s and In 5p. A shell may have gaps between its marks, so its centre is a mean and needn't be a level. Weight in a distant band can pull a mark far out, and the centre too.", "Densities of states are of both spins, and are converged to about 5%, except beside narrow peaks and in dips. Those at the Fermi level are averaged over about 0.1 eV, so beside a steep edge they take in its tail.", "The rest of the states lies in shells that aren't named, such as most elements' outer s, or in no orbital, as between the atoms. Most metals' empty p shells aren't projected on, so their neighbours' counts and shares take in part of that weight.", "The empty d shell of Ca is projected on for the shares, and not for the counts.", "The d shell of Ca is wide enough to take in part of the neighbours' states, so its weight at the Fermi level can be too high.", "These states are calculated without spin–orbit coupling, which would split In 5p."], "values": {"filled_shells": {"Ag 4d": {"electrons_per_atom": 9.8, "centre_eV": -5.08, "lower_mark_eV": -5.8, "upper_mark_eV": -4.2}, "Zn 3d": {"electrons_per_atom": 10.0, "centre_eV": -7.53, "lower_mark_eV": -7.7, "upper_mark_eV": -7.1}, "In 5s": {"electrons_per_atom": 1.6, "centre_eV": -5.46, "lower_mark_eV": -8.1, "upper_mark_eV": -1.4}, "In 5p": {"electrons_per_atom": 2.9, "centre_eV": -2.62, "lower_mark_eV": -6.1, "upper_mark_eV": -0.4}}, "states_at_the_fermi_level_per_eV_per_atom": 0.39, "mean_states_per_eV_per_atom_in_ranges_from_the_fermi_level": {"−1.5 to 0 eV": 0.38, "−0.3 to 0 eV": 0.39, "0 to 0.3 eV": 0.44, "0 to 1.5 eV": 0.4}, "shares_at_the_fermi_level_percent": {"In 5p": 33, "Ca 3d": 23, "Ag 4d": 4, "In 5s": 4, "the rest": 35}, "states_at_the_fermi_level_per_eV_per_atom_of_its_element": {"Ca 3d": 0.45, "Ag 4d": 0.044, "Zn 3d": 0.008, "In 5s": 0.077, "In 5p": 0.65}}, "structure": {"cell": {"a": 3.972, "b": 4.486, "c": 12.224}, "sites": [["Ca", "2a", 0, 0, 0], ["Ag", "2a", 0, 0, 0.392], ["Ag", "2b", 0, 0.5, 0.7197], ["Zn", "2a", 0, 0, 0.5991], ["In", "2b", 0, 0.5, 0.2538]], "relaxed_in": "r²SCAN", "starting_structure": "a calculated one from the Alexandria database"}, "ground_state": {"method": "r²SCAN", "program": "our DFT code", "energy_above_hull_meV_per_atom": 68, "magnetic_order": "none"}, "notes_on_the_results": {"notes": ["Within 1.5 eV of the Fermi level the density of states, per eV and atom and averaged over about 0.1 eV, is highest (0.48) at +0.25 eV. Within 1.5 eV of the Fermi level it is lowest (0.30) at +1.45 eV."]}, "run_times": {"this_property": ["Our DFT code, r²SCAN single point with density of states, 2 runs (5 atoms, 10×10×10 k-mesh, 17×17×17 k-mesh for the density of states): 34 to 39 s each on 16 vCPUs (AMD EPYC).", "Of these, the runs added for the analysis of the shells (methods run: r²SCAN) used 9.1 vCPU-minutes.", "Of these, the runs added for the analysis of the Fermi level (methods run: r²SCAN) used 10 vCPU-minutes.", "A calculation may also rest on runs that weren't added for it."]}}